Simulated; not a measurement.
{"formula": "BiMn2OsO8", "space_group": "Cmmm", "property": "orbital make-up of the electronic states", "method": {"name": "r²SCAN+U (U = 1.7 eV on Mn), with Löwdin's projections of the states", "program": "our DFT code", "known_error": "In our tests on eleven compounds of Cr to Ni, VASP's U, which acts on other orbitals than our DFT code's, gave the d states 1 to 9 points more of the valence edge, in one made the lowest empty state another band's, and moved the d states' centre up by up to 0.4 eV and the anion's p down by up to 0.6 in the five where those were compared, while another choice of orbitals often changes a share by 10 to 60% of itself."}, "notes": ["Our DFT code projects the states on free atoms' orbitals, made orthogonal by Löwdin's method, and our own script averages over energy, so counts and shares are approximate.", "A shell's centre is the mean energy of the middle 80% of its filled states, over all its element's atoms, and its marks are the means around their 10% and 90% points. Its count includes its share of the bonds, so a formally empty shell has one too.", "What a shell has below the lowest energy that is counted, as in the 2s bands of N, O and F, is left out, so its count can be short.", "Energies are from the Fermi level, and states are counted down to −12 eV, or −17 for Bi 6s. A shell may have gaps between its marks, so its centre is a mean and needn't be a level. Weight in a distant band can pull a mark far out, and the centre too.", "The U lowers the filled states of the shell that it acts on and raises the empty ones, so these figures depend on its size.", "Densities of states are of both spins, and are converged to about 5%, except beside narrow peaks and in dips. Those at the Fermi level are averaged over about 0.1 eV, so beside a steep edge they take in its tail.", "The rest of the states lies in shells that aren't named, such as most elements' outer s, or in no orbital, as between the atoms. Most metals' empty p shells aren't projected on, so their neighbours' counts and shares take in part of that weight.", "These states are calculated without spin–orbit coupling, which would split Bi 6p and Os 5d.", "The remaining notes are on the crystal's structure and ground state.", "The magnetic orders were compared without spin–orbit coupling, which is strong on Os, and can change which is lowest.", "r²SCAN+U can choose the wrong magnetic order, or give one to a crystal that really has none."], "caution": "The crystal's structure or ground state is in some doubt; see the notes after the results.", "structure": {"cell": {"a": 6.537, "b": 6.464, "c": 6.504}, "sites": [["Bi", "2a", 0, 0, 0], ["Mn", "4l", 0, 0.5, 0.2551], ["Os", "2d", 0, 0, 0.5], ["O", "4g", 0.3199, 0, 0], ["O", "4h", 0.2842, 0, 0.5], ["O", "8n", 0, 0.1999, 0.2756]], "relaxed_in": "r²SCAN+U (U = 1.7 eV on Mn)", "starting_structure": "a calculated one from the Alexandria database"}, "values": {"filled_shells": {"Bi 6s": {"electrons_per_atom": 1.3, "centre_eV": -9.56, "lower_mark_eV": -11.0, "upper_mark_eV": -2.2}, "Bi 6p": {"electrons_per_atom": 1.1, "centre_eV": -5.72, "lower_mark_eV": -7.7, "upper_mark_eV": -2.5}, "Mn 3d": {"electrons_per_atom": 4.9, "centre_eV": -4.25, "lower_mark_eV": -6.6, "upper_mark_eV": -1.5}, "Os 5d": {"electrons_per_atom": 5.2, "centre_eV": -5.4, "lower_mark_eV": -8.0, "upper_mark_eV": -1.0}, "O 2p": {"electrons_per_atom": 4.9, "centre_eV": -4.49, "lower_mark_eV": -7.5, "upper_mark_eV": -2.1}}, "states_at_the_fermi_level_per_eV_per_atom": 0.2, "mean_states_per_eV_per_atom_in_ranges_from_the_fermi_level": {"−1.5 to 0 eV": 0.21, "−0.3 to 0 eV": 0.15, "0 to 0.3 eV": 0.5, "0 to 1.5 eV": 0.37}, "shares_at_the_fermi_level_percent": {"O 2p": 44, "Mn 3d": 34, "Os 5d": 12, "Bi 6s": 4, "Bi 6p": 1, "the rest": 5}, "states_at_the_fermi_level_per_eV_per_atom_of_its_element": {"Bi 6s": 0.087, "Bi 6p": 0.017, "Mn 3d": 0.4, "Os 5d": 0.28, "O 2p": 0.13}}, "ground_state": {"method": "r²SCAN+U", "program": "our DFT code", "energy_above_hull_meV_per_atom": 94, "magnetic_order": "antiferromagnetic", "kind_of_order_is_decided_in_this_method": false}, "notes_on_the_results": {"notes": ["Within 1.5 eV of the Fermi level the density of states, per eV and atom and averaged over about 0.1 eV, is highest (0.74) at +0.50 eV. It stays above half of that from +0.12 to +0.72 eV. Within 1.5 eV of the Fermi level it is lowest (0.13) at −0.15 eV.", "The remaining notes are on the crystal's structure and ground state.", "The electrons with a U may settle in several states, and this is the lowest that a search found in this cell.", "The crystal comes out as a metal with its U, which suits insulators: a U favours moments, and an order of charges or orbitals that would open a gap can be missed."]}, "run_times": {"this_property": ["Our DFT code, r²SCAN+U single point with density of states (24 atoms, 6×6×6 k-mesh, 10×10×10 k-mesh for the density of states, spin-polarised): 1.7 min on 16 vCPUs (Intel Xeon)."]}}